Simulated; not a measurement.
{"formula": "La3Se4", "space_group": "I-43d", "property": "surface energy and work function", "of": {"face": "(2 1 1)", "terminations": ["half a plane of Se, with Se at 0.56 Å and La at 1.02 Å beneath it as cut", "half a plane of Se, with Se at 0.18 Å and La at 1.29 Å beneath it as cut"]}, "method": {"name": "r²SCAN+rVV10 on a slab", "program": "dft", "known_error": "In our r²SCAN tests, work functions were 0.2 eV too low on average and up to 0.7 (37 faces of 16 crystals), and five elements' mean surface energies within 21% of measurement; compounds' are untested."}, "notes": ["The surface stress is rough: in our test on one face of a metal, it went from 0.8 to 1.9 N/m with the mesh and the thickness.", "The cut leaves half of one plane on each side, and a face that ends in a whole plane can have very different values.", "The cut breaks 19.9 La–Se (3.06 to 3.22 Å) bonds per nm², for the two new faces together.", "The slab's two sides differ, so its energy and stress are their means, and any pair of numbers is in the order of the terminations.", "The slab is bare and stoichiometric. A learned potential (PET-OMat) chose its cut and starting positions, from which r²SCAN+rVV10 relaxed it, with its middle held. A reconstruction may have been missed, and no other thickness was tried."], "values": {"mean_surface_energy_J_per_m2": 0.84, "work_function_eV": [3.47, 3.67], "mean_tensile_surface_stress_averaged_over_directions_N_per_m": 0.8, "outer_atoms_move_out_from_slab_middle_A": [{"Se": -0.14}, {"Se": -0.09}]}, "structure": {"cell": {"a": 9.057}, "sites": [["La", "12a", 0.375, 0, 0.25], ["Se", "16c", 0.0752, 0.0752, 0.0752]], "relaxed_in": "r²SCAN+rVV10", "starting_structure": "a measured one from the Crystallography Open Database", "slab": {"atoms": 42, "thickness_A": 11.1, "surface_cell": {"a": 7.84, "b": 12.81, "gamma": 90.0}}}, "ground_state": {"method": "r²SCAN+rVV10", "program": "dft", "energy_above_hull_meV_per_atom": 6, "magnetic_order": "none"}, "notes_on_the_results": {"notes": ["Another cut of this face gives 0.8 J/m², as the mean of its two sides."]}, "run_times": {"this_property": ["The learned potential PET-OMat, first guess at the structure, which DFT may not use (14 atoms): 7 s on 4 vCPUs (Intel Xeon).", "The learned potential PET-OMat, screening and relaxations of candidate slabs, 3 runs (at most 112 atoms): from 54 s (1 face) to 3.4 min (9 faces) on 16 vCPUs (AMD EPYC), summing to 5.8 min.", "r²SCAN+rVV10 relaxation in a fixed cell, 8 runs (cell with vacuum): from 67 s (28 atoms, 25 k-points, 5 steps) to 3.4 min (56 atoms, 15 k-points, 6 steps) on 16 vCPUs (AMD EPYC), summing to 16 min.", "r²SCAN+rVV10 single point, 12 runs: from 57 s (14 atoms, 540 k-points) to 4.1 min (56 atoms, 28 k-points, cell with vacuum) on 16 vCPUs, summing to 24 min.", "Together these used 12 vCPU-hours.", "These runs were for 8 cuts of its faces together."]}}